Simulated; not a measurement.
{"formula": "Tb5Mn2O12", "space_group": "C2/m", "property": "magnetic ground state among collinear orders", "method": {"name": "r²SCAN+U (U = 1.7 eV on Mn)", "program": "our DFT code", "known_error": "On oxides and halides with a U in our tests, it told rightly whether a magnet has a net moment or is an antiferromagnet in 158 of 184, missed measured ordered moments by 0.3 μB on average, and gave an order to 10 of 11 that really have none. Its competing phases and elements may have used any of our builds. Put on one zero, their energies agreed within 0.13 meV per atom in nine of ten, but about one magnetic run in fifty ended in another state."}, "notes": ["The moments are spins alone, and a site's is that within a sphere whose radius is about 0.4 of its atom's shortest bond.", "A label such as O1 counts that element's sites, in the structure's order.", "The polarisation is averaged over about 0.1 eV.", "Tb is calculated as trivalent, with its 4f electrons held in the core, so their moment and levels are left out. Its PAW file is pslibrary's, regenerated with an added f projector that was set by agreement with VASP."], "caution": "Some of these results are doubtful; see the notes after them.", "values": {"magnetic_order_without_4f_moments": "ferromagnetic", "kind_of_order_is_decided_in_this_method": true, "net_moment_without_4f_moments_μB_per_formula_unit": 5.0, "magnetisation_without_4f_moments_T": 0.24, "site_moments_without_4f_moments_μB": {"Mn": 2.56, "O1": -0.1, "O3": -0.06, "O4": -0.1}, "spin_polarisation_at_fermi_level_percent_without_4f_moments": 98, "whole_band_gap_of_the_insulating_spin_eV": 2.99, "list_of_orders": [{"order": "parallel spins", "energy_meV_per_magnetic_atom": 0}, {"order": "spins opposed in none of the Mn–Mn pairs at 2.80 Å, half at 6.15 Å and all at 7.22 Å", "energy_meV_per_magnetic_atom": 9.8}, {"order": "spins opposed in none of the Mn–Mn pairs at 2.80 Å, all at 6.15 Å and all at 7.22 Å", "energy_meV_per_magnetic_atom": 9.9}, {"order": "spins opposed in none of the Mn–Mn pairs at 2.80 Å, none at 6.15 Å and all at 7.22 Å", "energy_meV_per_magnetic_atom": 9.9}, {"order": "spins opposed in all of the Mn–Mn pairs at 2.80 Å, none at 6.15 Å and all at 7.22 Å", "energy_meV_per_magnetic_atom": 26}]}, "structure": {"cell": {"a": 12.295, "b": 5.72, "c": 7.222, "beta": 107.09}, "sites": [["Tb", "2a", 0, 0, 0], ["Tb", "4i", 0.306, 0, 0.1438], ["Tb", "4i", 0.3077, 0, 0.6647], ["Mn", "4h", 0, 0.2448, 0.5], ["O", "4i", 0.0003, 0, 0.6756], ["O", "4i", 0.5001, 0, 0.323], ["O", "8j", 0.153, 0.2494, 0.0757], ["O", "8j", 0.1592, 0.2586, 0.5793]], "relaxed_in": "r²SCAN+U (U = 1.7 eV on Mn)", "starting_structure": "a guess, made by putting other elements into another crystal's structure, and relaxing or resizing it with learned potentials"}, "ground_state": {"method": "r²SCAN+U", "program": "our DFT code", "energy_above_hull_meV_per_atom": 4}, "notes_on_the_results": {"notes": ["By their coarse meshes of k-points, the list's energies can be several meV off.", "This is the lowest state found from 19 collinear starts. The list's distances and energies, per Mn, are from rougher runs with fewer k-points, on the structure relaxed from parallel spins. With the two compared states relaxed and with the full k-points, the best other state (spins opposed in none of the pairs at 2.80 Å, all at 6.15 Å and all at 7.22 Å) lies 10.1 meV per Mn higher. The list leaves out further states, from +10.0 up.", "The electrons with a U may settle in several states, and this is the lowest that a search found in this cell.", "It is a half-metal, with its gap in the minority spin.", "The crystal comes out as a metal with its U, which suits insulators: a U favours moments, and an order of charges or orbitals that would open a gap can be missed."]}}